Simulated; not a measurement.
{"formula": "BaSi4O9", "space_group": "P-6c2", "property": "barrier to an ion's migration", "of": {"ion": "Ba", "charge": 2, "mechanism": "vacancy", "path": "the easiest"}, "method": {"name": "HSE06 in a supercell, on paths from nudged elastic bands in the learned potential PET-MAD", "program": "The DFT code, with UPET 0.3.1 and ASE 3.30 for the paths", "known_error": "In our tests on 21 barriers of charged defects in insulators, nearly all of them vacancies, HSE06 missed the measured one by 0.16 eV on average and was too low in 17, where r²SCAN missed by 0.13 eV."}, "notes": ["The barrier is the least energy, above the lowest form of one isolated vacancy, at which the hops that were found join into an endless path. The energy to make the vacancy, its binding to other defects, and zero-point motion are left out.", "The supercell has 84 atoms and repeats every 9.4 Å, with the crystal's lattice held. The vacancy is made by removing Ba²⁺, against a uniform background charge, so no polaron goes with it. The lattice is r²SCAN's, and HSE06's own could give another barrier. The potential has no notion of charge, so its own energies may be those of another charge.", "The potential's own values and the size corrections come from structures that the learned potential PET-MAD relaxed and DFT didn't. The potential was trained on r²SCAN, and has no notion of charge.", "Each energy has its own size correction, for the strain between the defect and its periodic copies, which the potential finds in a cell of 252 atoms. By a sum over point charges, the charge's interaction with its copies makes the barrier too high by about 2.8 eV divided by the static permittivity, which wasn't calculated.", "HSE06 samples the supercell's whole zone with one special k-point.", "The search follows a limited number of forms and hops, and can miss a lower path.", "Fixed settings of the search for hops, unless a run says otherwise: BFGS relaxes the defect's forms to 0.015 eV/Å or for 150 steps, whichever comes first. A band starts with 5 to 9 images between its ends, and has springs of 1 eV/Å² and the improved tangent. FIRE moves it to 0.3 eV/Å or for 25 steps, and then, with its top image climbing and looser limits for the others, to 0.04 eV/Å or for 80 steps. A band that passes a resting place is split there. A top image that hasn't settled is then moved on its own, by BFGS. A hop is given up if its ends relax to other places, if over 0.12 eV/Å is left on its top image, or if an atom jumps over 2.2 Å between images. In a larger cell BFGS relaxes each form and saddle to 0.01 eV/Å or for 110 steps, with a saddle kept from moving along its band. Any band still running 120 minutes into the search is stopped, and so is any relaxation at 180 minutes.", "Fixed settings of DFT's correction of a hop: it takes up to 10 quasi-Newton steps, which start from the potential's force constants and move no atom over 0.2 Å. They end once the next is predicted to change the energy by under 0.02 eV, or 0.06 after the last that is allowed, and that change is added. A saddle whose first forces reach 0.15 eV/Å (rms) is also tested by a step off it, if any step is left. HSE06 takes its own such steps after the semilocal functional's, from that one's geometry and force constants wherever it has settled the cell.", "The remaining notes are on the crystal's structure and ground state.", "The gap in r²SCAN is typically 20 to 30% too narrow, by our tests."], "caution": "Some of these results are doubtful; see the notes after them.", "structure": {"cell": {"a": 6.511, "c": 9.376}, "sites": [["Ba", "2a", 0, 0, 0], ["Si", "2c", "1/3", "2/3", 0], ["Si", "6k", 0.4544, 0.0328, 0.25], ["O", "6k", 0.4024, 0.2567, 0.25], ["O", "12l", 0.1102, 0.4395, 0.107]], "relaxed_in": "r²SCAN", "starting_structure": "a calculated one from the Materials Project"}, "values": {"barrier_eV": 2.0, "path_crosses_the_crystal": "along c", "hops_calculated_in_DFT": [{"between": "two Ba sites", "length_Å": 4.69, "direction": "along c", "saddle_above_the_lowest_form_eV": 2.0}], "neighbours_of_the_moving_ion": {"at_the_limiting_saddle": "9 O at 2.54 to 2.92 Å and 3 Si at 3.02 Å", "nearest_other_atom_there": "Si at 3.76 Å", "nearest_O_there_had_they_not_moved": "2.30 to 2.91 Å", "nearest_O_when_it_is_on_its_lattice_site": "6 at 2.77 Å"}, "size_correction_in_the_barrier_eV": -0.4, "by_the_learned_potential_alone": {"barrier_eV": 2.18, "energies_along_the_limiting_hop_without_size_correction_eV": [0.0, 0.25, 0.93, 1.79, 2.41, 2.58, 2.35, 1.7, 0.86, 0.22, 0.0], "limiting_hop_bows_by_Å": 0.0}}, "ground_state": {"method": "r²SCAN", "program": "dft", "energy_above_hull_meV_per_atom": 9, "magnetic_order": "none"}, "notes_on_the_results": {"notes": ["For comparison, r²SCAN by the DFT code puts the limiting saddle 2.09 eV above the same form of the vacancy, with the same correction for the cell's size, where HSE06 has 2.00.", "On the vacancy and the saddle as r²SCAN had relaxed them, HSE06 found forces of 0.07 and 0.08 eV/Å (rms), so small that the gain from relaxing was only estimated.", "HSE06's barrier was sought only for the easiest path. In the semilocal functional, the easiest path takes 2.09 eV, and joining hops into one network in all three directions takes 4.17 eV, by a calculation that rests partly on structures which only the potential relaxed. The search tries no hop longer than 6.9 Å, and the 4.17 eV hop is nearly that long, so it may have missed a lower path.", "In the supercell the potential has 2.58 eV for the saddle that limits its own easiest path, and on the same structures, with no atom moved, a second potential, PET-OMat, has 2.42 eV."]}, "run_times": {"this_property": ["HSE06 single point, 3 runs: from 28 s (28 atoms, 18 k-points) to 39 s (83 atoms, 1 k-point, charged cell) on 16 vCPUs (AMD EPYC), summing to 1.7 min.", "r²SCAN single point, 6 runs: from 13 s (28 atoms, 18 k-points) to 23 s (83 atoms, 1 k-point, charged cell) on 4 vCPUs (AMD EPYC), summing to 2.0 min.", "The learned potential PET-MAD, relaxations and nudged elastic bands for a vacancy's hops (83 atoms, at least 2 paths, minima and saddles relaxed again with 251 atoms): 8.9 min on 16 vCPUs (AMD EPYC).", "The learned potential PET-MAD, finite-difference Hessian to precondition DFT's steps, 2 runs (83 atoms): 1.8 min each on 4 vCPUs (Intel Xeon).", "Together these used 3.2 vCPU-hours."]}}